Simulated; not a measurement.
{"formula": "Fe3(SO4)4·14H2O", "space_group": "P-1", "property": "effective masses", "method": {"name": "r²SCAN+U+rVV10 without spin–orbit coupling or phonons, as the bare bands' conductivity masses, averaged over each edge's carriers at 300 K", "program": "The DFT code and BoltzTraP2 26.3.1"}, "notes": ["A carrier's mass is the harmonic mean over directions.", "The distance to the next band is the least at one k-point, among the states within 0.1 eV of the edge.", "A density-of-states mass is that of one band with both spins which would hold as many carriers.", "The moments are held in their order, which a real crystal may have lost at 300 K. Another order, even of nearly the same energy, can halve or double a heavy mass.", "Values are capped at 50 mₑ. A heavier mass is only rough, and the interpolation's noise can make it far too light.", "These masses can depend strongly on the U, and with the same U two codes differed by a quarter in one of our tests. Real carriers in such a crystal may hop as small polarons, which are left out.", "Coordinates of k are in the reciprocal axes of the conventional cell.", "The remaining notes are on the crystal's structure and ground state.", "In our tests on oxides, the gap in r²SCAN with a U missed measured ones by 0.5 eV on average, and was about as often too wide as too narrow.", "r²SCAN+U+rVV10 can choose the wrong magnetic order, or give one to a crystal that really has none."], "caution": "Some of these results are doubtful; see the notes after them.", "values": {"electron_mass_mₑ": "over 50", "electron_masses_by_direction_mₑ": {"at 13° from [1−10]": "over 50", "at 12° from [110]": "over 50", "normal to the ab plane": "over 50"}, "electron_density_of_states_mass_mₑ": 19, "effective_density_of_conduction_states_at_300_K_per_cm3": 2.1e+21, "conduction_bottom_at": "zone-boundary point k = (0, 0.5, 0)", "distance_to_the_next_conduction_band_of_its_spin_eV": 0.01, "distance_to_the_conduction_bottom_of_the_other_spin_eV": 3.39, "hole_mass_mₑ": "over 50", "hole_masses_by_direction_mₑ": {"at 4° from b": "over 50", "at 5° from the normal to the bc plane": "over 50", "normal to the ab plane": "over 50"}, "hole_density_of_states_mass_mₑ": 15, "effective_density_of_valence_states_at_300_K_per_cm3": 1.4e+21, "valence_top_at": "zone-boundary point k = (0, 0.5, 0)", "distance_to_the_next_valence_band_of_its_spin_eV": 2.49, "distance_to_the_valence_top_of_the_other_spin_eV": 1.71}, "structure": {"cell": {"a": 6.376, "b": 6.274, "c": 14.911, "alpha": 86.6, "beta": 91.9, "gamma": 79.69}, "sites": [["Fe", "1a", 0, 0, 0], ["Fe", "2i", 0.3974, 0.3501, 0.3175], ["H", "2i", 0.0033, 0.7489, 0.1643], ["H", "2i", 0.022, 0.3836, 0.2363], ["H", "2i", 0.0881, 0.141, 0.2773], ["H", "2i", 0.1656, 0.2567, 0.1165], ["H", "2i", 0.1959, 0.3422, 0.0158], ["H", "2i", 0.2306, 0.8123, 0.1473], ["H", "2i", 0.1902, 0.3124, 0.4763], ["H", "2i", 0.2479, 0.4996, 0.6213], ["H", "2i", 0.2848, 0.0822, 0.4435], ["H", "2i", 0.2966, 0.9904, 0.6766], ["H", "2i", 0.3047, 0.6825, 0.5521], ["H", "2i", 0.3454, 0.7301, 0.9463], ["H", "2i", 0.3927, 0.9644, 0.9185], ["H", "2i", 0.4773, 0.0468, 0.7413], ["S", "2i", 0.0921, 0.7732, 0.3853], ["S", "2i", 0.3719, 0.3986, 0.8368], ["O", "2i", 0.0251, 0.0305, 0.6658], ["O", "2i", 0.0551, 0.3606, 0.5782], ["O", "2i", 0.0857, 0.8209, 0.1222], ["O", "2i", 0.1123, 0.2619, 0.0546], ["O", "2i", 0.1464, 0.2619, 0.2465], ["O", "2i", 0.1742, 0.4107, 0.7806], ["O", "2i", 0.2277, 0.8345, 0.4581], ["O", "2i", 0.2337, 0.6466, 0.3208], ["O", "2i", 0.2934, 0.2385, 0.4358], ["O", "2i", 0.3123, 0.8838, 0.9578], ["O", "2i", 0.3323, 0.4504, 0.9294], ["O", "2i", 0.3462, 0.6011, 0.6109], ["O", "2i", 0.4529, 0.9652, 0.6881], ["O", "2i", 0.4958, 0.5634, 0.7987], ["O", "2i", 0.5006, 0.1772, 0.8332]], "relaxed_in": "r²SCAN+U+rVV10 (U = 2.5 eV on Fe)", "starting_structure": "a measured one from the Crystallography Open Database"}, "ground_state": {"method": "r²SCAN+U+rVV10", "program": "dft", "energy_above_hull_meV_per_atom": 2, "magnetic_order": "ferromagnetic", "kind_of_order_is_decided_in_this_method": false}, "notes_on_the_results": {"notes": ["Electrons, whose edge lies at the zone-boundary point k = (0, 0.5, 0): 460 mₑ at 13° from [1−10], 1400 at 12° from [110] and 9000 normal to the ab plane, with a harmonic mean of 1000. Their density-of-states mass, that of one band with both spins which would hold as many carriers as all their valleys do, is 19.2 mₑ. At the edge's own wavevector, the next band of its spin lies 0.02 eV higher. Among the states within 0.1 eV of the edge, that vertical distance falls to about 0.01 eV. The other spin's edge lies about 3.39 eV higher.", "Holes, whose edge lies at the zone-boundary point k = (0, 0.5, 0): 1700 mₑ at 4° from b, 4100 at 5° from the normal to the bc plane and over 100000 normal to the ab plane, with a harmonic mean of 3600. Their density-of-states mass, that of one band with both spins which would hold as many carriers as all their valleys do, is 14.8 mₑ. At the edge's own wavevector, the next band of its spin lies 2.52 eV lower. Among the states within 0.1 eV of the edge, that vertical distance falls to about 2.49 eV. The other spin's edge lies about 1.71 eV lower.", "HSE06 puts the conduction bottom near k = (0.23, −0.36, 0.02), so the electrons' masses may differ from these.", "HSE06 puts the valence top near k = (0.23, −0.36, 0.02), so the holes' masses may differ from these.", "The gap of these bands, 0.11 eV, is well under HSE06's, 0.35, but HSE06 can overstate the gaps of such compounds, so either may be the nearer.", "The real crystal may be a metal, without these band edges.", "The remaining notes are on the crystal's structure and ground state.", "The magnetic order is undecided, since the lowest states are too close to rank with confidence."], "on_the_method": {"known_error": "We have no test on magnets or on crystals of molecules or on bands as narrow as its electrons' and holes', whose masses depend strongly on the functional and the U, and whose real carriers often hop as small polarons."}}, "run_times": {"this_property": ["r²SCAN+U+rVV10 single point with band energies, 5 runs (65 atoms, 72 k-points, spin-polarised): from 64 s (bands at 1 k-point) to 4.1 min (bands at 320 k-points) on 16 vCPUs (AMD EPYC), summing to 10 min.", "BoltzTraP2, band interpolation and Boltzmann transport (65 atoms, 7 bands, 51 irreducible k-points): 3 s on 4 vCPUs (Intel Xeon).", "Together these used 2.8 vCPU-hours."]}}